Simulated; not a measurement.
{"formula": "InPSeS3", "space_group": "P1", "property": "second-order optical susceptibility", "method": {"name": "r²SCAN perturbation theory to third order, for the electrons at low frequency with the ions held, on the structure from r²SCAN+rVV10", "program": "The DFT code, with our own scripts for the figures over directions", "known_error": "In our tests on 17 crystals with gaps over 1.5 eV in r²SCAN, a main entry was typically 15% from the one measured with infrared light and at worst 3 times it, in NaNO₂, and small entries were far rougher."}, "notes": ["The response has local fields but no excitons, and keeps r²SCAN's own gap, which is about 2.5 eV on its k-mesh, though a mesh can miss the band edges.", "d is half of χ⁽²⁾, in Voigt's notation with x along a, y along b and z normal to both. Symmetry, and Kleinman's at low frequency, gives the entries that aren't listed, and all change sign in the inverted crystal.", "A powder's d is Kurtz and Perry's root mean square over orientations, which ignores phase matching. The largest d is a size, without its sign.", "The remaining notes are on the crystal's structure and ground state.", "The gap in r²SCAN+rVV10 is typically 20 to 30% too narrow, by our tests."], "values": {"powder_d_pm_per_V": 32.3, "largest_d_with_pump_and_harmonic_polarised_alike_pm_per_V": 54.6, "light_polarised_for_that_d": "at θ = 54° from z and φ = 24° from x", "d_pm_per_V": {"d31": -26.7, "d14": -26.3, "d32": 25.2, "d23": -8.21, "d11": -6.78, "d22": -4.82, "d13": -4.61, "d16": -3.63, "d33": -2.25, "d12": 1.99}, "refractive_indices_for_light_polarised": {"at θ = 64° from z and φ = −130° from x": 2.33, "at θ = 79° from z and φ = 135° from x": 2.353, "at θ = 29° from z and φ = 23° from x": 2.435}, "miller_ratio_pm_per_V": 0.326}, "structure": {"cell": {"a": 5.692, "b": 5.763, "c": 6.046, "alpha": 117.24, "beta": 117.59, "gamma": 90.48}, "sites": [["In", "1a", 0, 0, 0], ["P", "1a", 0.2583, 0.7604, 0.5043], ["Se", "1a", 0.8713, 0.4353, 0.2512], ["S", "1a", 0.1811, 0.1072, 0.7406], ["S", "1a", 0.3733, 0.835, 0.2628], ["S", "1a", 0.5641, 0.6363, 0.7363]], "relaxed_in": "r²SCAN+rVV10", "starting_structure": "a calculated one from the Open Quantum Materials Database"}, "ground_state": {"method": "r²SCAN+rVV10", "program": "dft", "energy_above_hull_meV_per_atom": 26, "magnetic_order": "none"}, "notes_on_the_results": {"notes": ["Miller's ratio is the powder's d over the cube of the mean linear susceptibility. The run bounds its own numerical error at 0.02 pm/V in an entry of d."]}, "run_times": {"this_property": ["r²SCAN DFPT Raman tensors and χ⁽²⁾ with their ground state (6 atoms, 4×4×4 k-mesh, further k-points of its own for the field's response): 5.8 min on 16 vCPUs (Intel Xeon)."]}}